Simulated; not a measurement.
{"formula": "Nb6Rh5Ir", "space_group": "Immm", "property": "electric field gradients and quadrupole couplings", "method": {"name": "r²SCAN", "program": "dft", "known_error": "These runs use's own PAW data, which differ from the ground state's."}, "notes": ["The gradients are for atoms at rest. Vzz is the tensor's principal value of largest size. A coupling is the size of eQVzz/h, for the isotope's tabulated quadrupole moment Q (Stone, IAEA, INDC(NDS)-0833, 2021). A site's number counts its element's sites in the structure's order.", "Spin–orbit coupling is left out, which can move the gradients at and beside Ir. In our tests it moved some heavy elements' by next to nothing, and Bi's in Bi₂Se₃ by over half."], "caution": "Some of these results are doubtful; see the notes after them.", "values": {"sites": {"Nb1": {"Vzz_1e21_V_per_m2": 1.35, "asymmetry": 0.8, "isotope": "93Nb", "quadrupole_coupling_size_MHz": 10.4, "highest_NQR_line_MHz": 1.65}, "Nb2": {"Vzz_1e21_V_per_m2": -1.88, "asymmetry": 0.21, "isotope": "93Nb", "quadrupole_coupling_size_MHz": 14.5, "highest_NQR_line_MHz": 2.41}, "Rh1": {"Vzz_1e21_V_per_m2": 3.94, "asymmetry": 0.05}, "Rh2": {"Vzz_1e21_V_per_m2": 3.75, "asymmetry": 0.03}, "Rh3": {"Vzz_1e21_V_per_m2": 4.14, "asymmetry": 0.04}, "Ir": {"Vzz_1e21_V_per_m2": 3.16, "asymmetry": 0.17, "Vzz_axis": "along b", "isotope": "191Ir", "quadrupole_coupling_size_MHz": 62.3, "highest_NQR_line_MHz": 31.3}}}, "structure": {"cell": {"a": 4.035, "b": 7.699, "c": 12.096}, "sites": [["Nb", "4g", 0, 0.2503, 0], ["Nb", "8l", 0, 0.2499, 0.3335], ["Rh", "2b", 0, 0.5, 0.5], ["Rh", "4i", 0, 0, 0.1668], ["Rh", "4j", 0.5, 0, 0.3327], ["Ir", "2c", 0.5, 0.5, 0]], "relaxed_in": "r²SCAN", "starting_structure": "a calculated one from the Alexandria database"}, "ground_state": {"method": "r²SCAN", "program": "dft", "energy_above_hull_meV_per_atom": 29, "magnetic_order": "none"}, "notes_on_the_results": {"notes": ["At Ir, a coarser mesh of k-points changes the gradient by 9%.", "By Löwdin's projections in the DFT code, Ir's d orbitals hold 7.89 electrons, and dxy + dx²−y² − (dxz + dyz)/2 − dz² is +0.05, with z along the axis of Vzz. These counts move charge from anions to cations, so they compare only between sites with like neighbours, and to about 0.03 electron. A positive imbalance makes Vzz more positive, but uneven p orbitals, which aren't counted, often outweigh it.", "The gradient at Ir is less sure than the known error says.", "At Nb1, Nb2, Rh1, Rh2 and Rh3, a coarser mesh of k-points may change the gradient by up to a quarter, or by 0.04 × 10²¹ V/m² where it is small.", "Where the asymmetry is near 1, Vzz's sign and axis say little."]}, "run_times": {"this_property": ["r²SCAN single point with electric field gradients (12 atoms, 1,080 k-points): 59 s on 4 vCPUs (Intel Xeon).", "r²SCAN single point with electric field gradients on a coarser k-mesh as a check (12 atoms, 540 k-points): 76 s on 4 vCPUs (Intel Xeon).", "r²SCAN single point (12 atoms, 540 k-points): 13 s on 16 vCPUs (AMD EPYC).", "Together these used 12 vCPU-minutes."]}}